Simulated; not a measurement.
{"material": "amorphous Ga₅₂In₃₉Sn₉ oxide", "family": "amorphous oxide semiconductors", "design": {"base": "Ga", "second": "In", "second_percent": 39, "third": "Sn", "third_percent": 9, "fourth": null, "fourth_percent": 0}, "nominal_atomic_percent": {"Ga": 20.43, "In": 15.32, "O": 60.71, "Sn": 3.54}, "method": "One cell of this glass, which learned potentials quenched from the melt and DFT then relaxed. One cell's values scatter about the glass's. Springs kept the hot anions from pairing. So fast a quench leaves more disorder than a real glass has, and the composition may really crystallise or unmix. VASP then calculated the cells in r²SCAN+rVV10 at one k-point, without spin. A cell counts as relaxed if no force is over 0.15 eV/Å. A learned potential proposes how the ions follow a strain or a field, and directions in which it slides are pinned. That can leave one cell's modulus a fifth too high. The moduli are Voigt's averages, an upper bound. Neighbours are counted within 1.32 times the cation's usual distance to its three nearest anions, and their means are over the cations. The mean bond length averages each kind of bond's median. The formation energy is from the elements' crystals and molecules, whose runs had their own cutoff and k-meshes, with no correction. The electrons' responses are plain r²SCAN's. The spectrum is of independent electrons on a finer mesh, with the empty bands raised by HSE06's shift. Tauc's line is fitted where α is 30,000 to 200,000 per cm, and no gap is given where it ends well below the cells' lowest transitions. The index is at 633 nm, from ε∞ in a finite field, with that spectrum's dispersion.", "check_against_measurements": {"summary": "Against measurements on dense films and bulk glasses of oxides and oxynitrides, this method's mean error, and its root-mean-square error in a change, were: density 1% low and 5% (45 cases); Young's modulus 18% low and 21% (29 cases); index 1% high and 3% (34 cases); dielectric constant κ 3% low and 37% (76 cases); Tauc gap 13% low and 23% (31 cases, and 1 with no value). Over amorphous materials of all sorts, they were 1% high and 2% for 50 bond lengths, and 1% high and 13% for 53 coordination numbers. No formation energy or thermal conductivity was compared.", "properties": {"density": {"bar": "met", "least_change_taken_as_resolved": "12%"}, "Young's modulus": {"bar": "missed, with an error in a change of 21% (23% among films), against a bar of 11% and 64% for predicting no change", "least_change_taken_as_resolved": "26%"}, "refractive index": {"bar": "missed, with an error in a change of 4.1% among films, against a bar of 3.5% and 19% for predicting no change", "least_change_taken_as_resolved": "7%"}, "dielectric constant κ": {"bar": "missed, with an error in a change of 37% (45% among films), against a bar of 15% and 90% for predicting no change", "least_change_taken_as_resolved": "57%"}, "mean bond length": {"bar": "missed, with an error in a change of 2.7% among films, against a bar of 2% and 22% for predicting no change", "least_change_taken_as_resolved": "4%"}, "mean coordination number": {"bar": "missed, with an error in a change of 13% (15% among films), against a bar of 10% and 69% for predicting no change", "least_change_taken_as_resolved": "17%"}}}, "atoms_in_the_cell": {"Ga": 21, "In": 15, "O": 62, "Sn": 4}, "density_g_per_cm3": 6.169, "youngs_modulus_gpa": 126.869, "mean_coordination": 5.175, "mean_bond_length_angstrom": 2.023, "formation_energy_ev_per_atom": -1.906, "bulk_modulus_gpa": 110.347, "shear_modulus_gpa": 48.483, "failures": [], "structure_from_the_learned_potential": {"cubic_cell_side_angstrom": 10.806, "positions_angstrom": {"Ga": [[9.229, 2.601, 4.008], [7.203, 6.479, 1.561], [2.584, 4.672, 7.105], [2.457, 6.606, 1.638], [10.717, 2.97, 6.866], [0.415, 0.222, 9.375], [7.424, 6.834, 4.889], [2.826, 3.532, 1.593], [0.602, 8.926, 7.105], [6.231, 1.488, 5.277], [3.886, 5.153, 4.153], [6.053, 3.408, 0.59], [7.08, 7.553, 8.632], [5.206, 7.895, 3.294], [6.152, 9.144, 5.796], [0.736, 9.364, 1.358], [5.829, 9.393, 0.448], [1.122, 4.148, 4.432], [4.26, 8.676, 8.512], [6.872, 4.054, 3.619], [5.403, 1.198, 2.062]], "In": [[0.581, 3.45, 9.784], [3.272, 0.08, 3.513], [5.578, 1.817, 8.72], [10.236, 5.022, 1.928], [9.281, 8.117, 10.539], [8.351, 9.913, 2.801], [2.478, 1.137, 7.138], [3.388, 0.671, 0.027], [3.367, 7.886, 5.765], [4.568, 5.522, 9.824], [5.915, 4.321, 6.77], [0.116, 0.135, 4.66], [0.344, 1.509, 1.71], [8.414, 10.371, 7.421], [9.513, 5.884, 6.99]], "O": [[1.531, 10.165, 8.107], [10.752, 4.56, 5.858], [0.555, 5.751, 3.548], [7.475, 5.618, 6.349], [5.356, 1.706, 0.045], [5.358, 4.326, 4.753], [5.299, 0.755, 3.895], [6.824, 5.965, 3.297], [1.751, 2.509, 0.401], [4.185, 4.678, 7.934], [6.146, 2.92, 2.342], [1.326, 8.307, 5.499], [9.38, 0.973, 3.069], [7.129, 10.766, 1.201], [3.905, 6.47, 2.855], [4.556, 9.381, 6.807], [8.988, 6.843, 1.468], [4.297, 4.198, 0.563], [5.949, 7.87, 1.552], [2.13, 0.414, 5.263], [1.927, 3.128, 6.325], [0.632, 1.882, 8.303], [7.802, 2.735, 0.023], [7.358, 0.746, 8.805], [1.391, 7.964, 2.39], [8.465, 6.377, 8.995], [4.561, 10.319, 1.574], [2.861, 5.786, 5.611], [10.194, 1.518, 10.643], [7.078, 10.775, 5.857], [6.759, 5.226, 0.239], [9.595, 3.94, 8.145], [5.507, 7.333, 5.23], [3.502, 1.743, 2.033], [10.062, 9.249, 3.729], [3.091, 6.89, 10.642], [7.417, 8.51, 7.121], [7.021, 8.713, 3.968], [10.067, 1.876, 5.554], [9.684, 9.741, 1.098], [10.131, 10.02, 6.403], [0.015, 7.372, 7.946], [2.731, 3.909, 3.495], [3.895, 8.971, 4.024], [2.777, 7.707, 7.944], [1.48, 10.542, 0.062], [5.327, 2.234, 6.691], [5.339, 7.127, 8.75], [1.258, 10.741, 2.708], [9.54, 10.159, 9.276], [0.213, 3.059, 3.163], [7.3, 8.652, 10.141], [9.964, 4.623, 10.722], [0.503, 7.895, 10.673], [3.531, 1.459, 8.841], [1.551, 5.017, 8.666], [6.496, 3.864, 8.786], [9.279, 7.02, 5.175], [4.649, 9.797, 9.854], [1.599, 5.033, 1.204], [7.506, 2.759, 4.866], [8.67, 4.084, 3.001]], "Sn": [[8.35, 0.74, 10.553], [0.114, 7.56, 4.101], [8.251, 4.389, 9.675], [1.524, 6.934, 9.304]]}}, "structure_relaxed_by_dft": {"cubic_cell_side_angstrom": 10.78, "positions_angstrom": {"Ga": [[9.208, 2.608, 4.013], [7.209, 6.46, 1.572], [2.576, 4.666, 7.092], [2.446, 6.594, 1.631], [10.661, 2.944, 6.861], [0.436, 0.221, 9.331], [7.386, 6.833, 4.92], [2.836, 3.514, 1.596], [0.621, 8.895, 7.092], [6.211, 1.498, 5.262], [3.88, 5.142, 4.145], [6.049, 3.39, 0.596], [7.06, 7.537, 8.581], [5.191, 7.875, 3.27], [6.124, 9.156, 5.762], [0.712, 9.345, 1.353], [5.803, 9.366, 0.424], [1.146, 4.114, 4.465], [4.231, 8.677, 8.476], [6.852, 4.058, 3.62], [5.426, 1.162, 2.04]], "In": [[0.583, 3.435, 9.77], [3.267, 0.079, 3.484], [5.564, 1.779, 8.708], [10.233, 5.009, 1.939], [9.247, 8.093, 10.499], [8.303, 9.901, 2.807], [2.521, 1.148, 7.096], [3.364, 0.68, 0.029], [3.355, 7.867, 5.74], [4.57, 5.518, 9.815], [5.903, 4.296, 6.774], [0.126, 0.112, 4.647], [0.326, 1.515, 1.708], [8.407, 10.347, 7.396], [9.486, 5.866, 6.983]], "O": [[1.571, 10.146, 8.065], [10.672, 4.53, 5.842], [0.594, 5.724, 3.554], [7.443, 5.622, 6.386], [5.347, 1.691, 0.052], [5.342, 4.31, 4.765], [5.316, 0.717, 3.88], [6.793, 5.97, 3.307], [1.755, 2.486, 0.406], [4.177, 4.684, 7.926], [6.142, 2.904, 2.354], [1.318, 8.279, 5.469], [9.327, 0.985, 3.045], [7.083, 10.749, 1.209], [3.904, 6.446, 2.832], [4.528, 9.398, 6.777], [8.995, 6.849, 1.487], [4.297, 4.192, 0.572], [5.949, 7.846, 1.528], [2.137, 0.427, 5.236], [1.919, 3.138, 6.265], [0.657, 1.879, 8.271], [7.803, 2.709, 0.043], [7.369, 0.755, 8.784], [1.38, 7.945, 2.387], [8.443, 6.363, 8.998], [4.523, 10.257, 1.561], [2.827, 5.774, 5.587], [10.183, 1.518, 10.594], [7.085, 10.771, 5.841], [6.758, 5.214, 0.244], [9.549, 3.907, 8.141], [5.468, 7.31, 5.236], [3.509, 1.726, 2.034], [10.032, 9.218, 3.674], [3.091, 6.892, 10.616], [7.407, 8.482, 7.062], [6.98, 8.702, 3.964], [10.027, 1.835, 5.551], [9.618, 9.758, 1.069], [10.111, 9.968, 6.37], [0.006, 7.345, 7.938], [2.743, 3.878, 3.484], [3.874, 8.949, 4.005], [2.748, 7.693, 7.914], [1.483, 10.495, 0.048], [5.272, 2.207, 6.679], [5.313, 7.13, 8.739], [1.245, 10.72, 2.693], [9.545, 10.108, 9.227], [0.216, 3.047, 3.172], [7.281, 8.673, 10.08], [9.941, 4.608, 10.712], [0.494, 7.881, 10.657], [3.505, 1.501, 8.831], [1.532, 5.001, 8.648], [6.478, 3.831, 8.781], [9.252, 7.001, 5.162], [4.645, 9.826, 9.794], [1.593, 5.016, 1.18], [7.495, 2.78, 4.895], [8.652, 4.101, 3.001]], "Sn": [[8.35, 0.708, 10.541], [0.101, 7.529, 4.082], [8.233, 4.364, 9.669], [1.515, 6.912, 9.293]]}}, "run_times": ["melt and quench on the learned potential PET-MAD-S 1.6 (with VASP's single points, to correct its pressure), 6 runs (99 to 102 atoms): 3,186 to 4,707 s each on 16 vCPUs (AMD EPYC).", "r²SCAN+rVV10 relaxation in VASP, 6 runs (99 to 102 atoms): 1,361 to 5,536 s each on 16 vCPUs (AMD EPYC, Intel Xeon).", "r²SCAN response to a field in VASP, 4 runs (99 to 102 atoms): 1,435 to 6,657 s each on 16 vCPUs (AMD EPYC, Intel Xeon).", "r²SCAN+rVV10 force constants in VASP, 4 runs (99 to 102 atoms): 1,730 to 2,143 s each on 16 vCPUs (AMD EPYC).", "r²SCAN+rVV10 elastic constants in VASP, 6 runs (99 to 102 atoms): 2,506 to 4,346 s each on 16 vCPUs (AMD EPYC, Intel Xeon).", "HSE06 levels in VASP, 4 runs (99 to 102 atoms): 269 to 818 s each on 16 vCPUs (AMD EPYC, Intel Xeon).", "r²SCAN optical spectrum in VASP, 4 runs (99 to 102 atoms): 1,350 to 2,225 s each on 16 vCPUs (AMD EPYC, Intel Xeon)."]}